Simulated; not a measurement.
{"formula": "Zr2TaFe", "space_group": "P4mm", "property": "electric field gradients and quadrupole couplings", "method": {"name": "r²SCAN", "program": "dft", "known_error": "In our tests on 74 crystals, none a known magnet or with a U, 83 quadrupole couplings lay typically 10% from the measured ones, but small ones can be far off, and in four salts with nearly degenerate d orbitals Fe's Mössbauer splittings were mostly 1.6 to 3 times too large."}, "notes": ["The gradients are for atoms at rest. Vzz is the tensor's principal value of largest size. A coupling is the size of eQVzz/h, for the isotope's tabulated quadrupole moment Q (Stone, IAEA, INDC(NDS)-0833, 2021). A site's number counts its element's sites in the structure's order.", "Spin–orbit coupling is left out, which can move the gradients at and beside Ta. In our tests it moved some heavy elements' by next to nothing, and Bi's in Bi₂Se₃ by over half.", "The gradients are those of the magnetic state, whose order, uneven filling of the orbitals or slight distortion can give a site a gradient or an asymmetry that the structure's symmetry forbids. Where it makes a site's atoms differ, the largest is given. An NQR line leaves out the hyperfine field of that order, which would split it.", "The remaining notes are on the crystal's structure and ground state.", "r²SCAN puts the magnetic metals Cr, Fe and Co too low in energy beside many of their compounds, so one that has been made can seem unstable, most of all where that element is among its competing phases.", "r²SCAN can give a metal moments that are too large, or that the real one lacks, and can choose the wrong order."], "caution": "Some of these results are doubtful; see the notes after them.", "structure": {"cell": {"a": 3.141, "c": 7.55}, "sites": [["Zr", "1a", 0, 0, 0], ["Zr", "1b", 0.5, 0.5, 0.311], ["Ta", "1a", 0, 0, 0.5853], ["Fe", "1b", 0.5, 0.5, 0.766]], "relaxed_in": "r²SCAN", "starting_structure": "a calculated one from the Alexandria database"}, "values": {"sites": {"Zr1": {"Vzz_1e21_V_per_m2": -1.78, "asymmetry": 0.0, "isotope": "91Zr", "quadrupole_coupling_size_MHz": 7.59, "highest_NQR_line_MHz": 2.28}, "Zr2": {"Vzz_1e21_V_per_m2": -3.55, "asymmetry": 0.0, "isotope": "91Zr", "quadrupole_coupling_size_MHz": 15.1, "highest_NQR_line_MHz": 4.53}, "Ta": {"Vzz_1e21_V_per_m2": 14.7, "asymmetry": 0.0, "Vzz_axis": "along c", "isotope": "181Ta", "quadrupole_coupling_size_MHz": 1127, "highest_NQR_line_MHz": 241}, "Fe": {"Vzz_1e21_V_per_m2": -1.09, "asymmetry": 0.0}}}, "ground_state": {"method": "r²SCAN", "program": "dft", "energy_above_hull_meV_per_atom": 111, "magnetic_order": "ferromagnetic", "kind_of_order_is_decided_in_this_method": false}, "notes_on_the_results": {"notes": ["By Löwdin's projections, Ta's d orbitals hold 4.09 electrons, and dxy + dx²−y² − (dxz + dyz)/2 − dz² is 0.00, with z along the axis of Vzz. These counts move charge from anions to cations, so they compare only between sites with like neighbours, and to about 0.03 electron. A positive imbalance makes Vzz more positive, but uneven p orbitals, which aren't counted, often outweigh it.", "At Zr1, Zr2 and Fe, a coarser mesh of k-points may change the gradient by up to a quarter, or by 0.04 × 10²¹ V/m² where it is small.", "The remaining notes are on the crystal's structure and ground state.", "The magnetic order is undecided, since the lowest states are too close to rank with confidence."]}, "run_times": {"this_property": ["r²SCAN single point with electric field gradients, 2 runs (4 atoms, spin-polarised): 51 s (5,292 k-points) and 2.5 min (13,520 k-points) on 16 vCPUs (AMD EPYC).", "r²SCAN single point (4 atoms, 2,700 k-points, spin-polarised): 2.2 min on 4 vCPUs (Intel Xeon).", "Together these used 62 vCPU-minutes."]}}